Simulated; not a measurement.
{"formula": "BaSiN2", "space_group": "Cmce", "property": "point defect", "of": {"defect": "K on Ba's site"}, "method": {"name": "r²SCAN supercell at one k-point, searched from several starting structures in PBEsol, relaxed in VASP, given its energies by single points in our DFT code, corrected for its size, and set against HSE06's band edges", "program": "VASP 6.6.1 for the supercells' structures, with our DFT code for their energies, our DFT code for the band edges and the permittivity, and pydefect 0.10.1 for the correction", "known_error": "Twenty-four acceptors' levels were 0.26 eV from measured ones on average, and mostly too deep, and localised holes were up to 0.8 eV too deep; formation energies were 0.5 eV off for Schottky and Frenkel pairs, nearly all in halides, and a like calculation of neutral oxygen vacancies was 0.8 eV off. All those tests but the oxygen vacancies' had VASP's energies for the supercells, and not our DFT code's. The cells weren't relaxed again in our DFT code, which would usually change the energies only slightly."}, "notes": ["Charges from +1 to −1 were calculated, in a supercell of 64 atoms whose images lie 9.9 Å apart. There, at one mean-value k-point, away from Γ, VASP relaxed eight defect structures with PBEsol, and then, with r²SCAN, the best at each charge that the defect held. A relaxation stops, often at its first step in the second functional, once it is predicted to gain under 4 meV more in the first or 8 meV in the second, and that gain is counted. One that runs out of steps may have up to 50 meV left. The size correction (after Kumagai and Oba) uses a static permittivity of 14.2 to 15.8 by axis.", "The remaining notes are on the crystal's structure and ground state.", "The gap in r²SCAN is typically 20 to 30% too narrow, by our tests."], "caution": "Some of these results are doubtful; see the notes after them.", "values": {"host_band_gap_eV": 4.12, "stable_charges": [0, -1], "further_charges_may_be_stable": true, "transition_levels": [{"charges": "0/-1", "above_valence_band_eV": 0.39, "below_conduction_band_eV": 3.73}], "formation_energy_with_fermi_level_at_valence_band_top_eV": {"0": 1.51, "-1": 1.9}, "formation_energy_with_fermi_level_in_mid_gap_eV": -0.16, "growth_for_these_energies": {"favours_the_defect": "most", "chemical_potentials_from_elements_at_0_K_eV": {"K": 0.0, "Ba": -1.57}, "in_equilibrium_with": ["elemental K", "N₂ gas at 1000 K and 1 bar", "solid KSi₂N₃ (structure by analogy)"]}, "unpaired_electrons": {"0": 1, "-1": 0}}, "structure": {"cell": {"a": 5.612, "b": 11.447, "c": 7.594}, "sites": [["Ba", "8f", 0, 0.1639, 0.0639], ["Si", "8f", 0, 0.0487, 0.6402], ["N", "8e", 0.25, 0.4045, 0.25], ["N", "8f", 0, 0.1012, 0.4201]], "relaxed_in": "r²SCAN", "starting_structure": "a measured one from the Crystallography Open Database"}, "ground_state": {"method": "r²SCAN", "program": "our DFT code", "energy_above_hull_meV_per_atom": 0, "magnetic_order": "none"}, "notes_on_the_results": {"notes": ["Aligned by the mean electrostatic potential, HSE06's valence-band top lies 0.57 eV below r²SCAN's, and its conduction-band bottom 0.21 eV above r²SCAN's, whose gap is 3.34 eV with the supercell's settings. Unless it is said below, a deep level stays put while those edges move, so its depth changes by that edge's shift.", "The formation energies and levels are from single points in our DFT code with r²SCAN, at the same k-point, on the structures that VASP relaxed: the perfect cell's and the defect's at charges of 0 and −1, and also as the trapped hole distorts it. The elements' energies are our DFT code's too, as the chemical potentials are. The structures, the spins, the orbitals that decide which states count and the relaxation that follows a capture are VASP's. So are r²SCAN's own gap and band edges above. Any other structure's energy is VASP's, plus the two codes' difference at the nearest of those charges.", "At the level (0/−1) the hole is localised on a single N (one with 5 Ba, 1 K and 2 Si neighbours), though it is at the point of spreading. Its energy is taken from the orbital that it empties, in the distorted cell with that orbital filled, since r²SCAN would spread it out, and moves with the valence-band top from r²SCAN to HSE06. In our tests holes that spread this far over their neighbours came out 0.2 to 0.3 eV too deep in a cell of the usual size. It isn't known whether the defect can turn positive, since no starting structure put a second hole into the first one's distortion.", "At a charge of −1, it has 8 N at 2.79 to 3.46 Å and 2 Si at 3.25 to 3.39 Å, where Ba had 8 N at 2.80 to 3.40 Å and 2 Si at 3.31 to 3.34 Å. At a charge of 0 the defect has the localised hole. 35% of its orbital is on one N, with 41% in all on four more N nearby. The first N's 2 bonds to Si, of 1.71 Å, lengthen by 0.04 Å, its 5 bonds to Ba, of 2.84 to 3.54 Å, change by between −0.02 and +0.19 Å, and its bond to K, of 2.94 Å, lengthens by 0.06 Å.", "The following capture's numbers are only for information, and aren't settled, since the carrier is loosely trapped, and in GaN such a one's emission came out 0.8 eV too low. At a charge of 0 the defect can capture an electron from the conduction-band bottom, which frees 3.73 eV. The atoms then move, by 2.7 amu^½ Å in mass-weighted distance, and give 0.72 eV to phonons, so the emission peaks at 3.01 eV. Of that relaxation, 0.26 eV is the correction for the cell's size, mostly for the ions' polarisation beyond it. The motion and its forces are only those within the cell. By the forces that set off that motion, the phonons' mean energy is 69 meV, and so the Huang–Rhys factor is 10. That makes the band 0.53 eV wide at half its height in the cold, and 0.56 eV at 300 K. The two states' parabolas cross 3.1 eV up, which is the classical barrier to capture without light. Any error in HSE06's gap passes into these energies.", "N₂ is taken as no richer than at 1000 K and 1 bar, and all else is at 0 K. With the Fermi level less than 2.22 eV below the conduction-band bottom its energy is below zero, so it would form until it had pushed the Fermi level back.", "Only the nearest neighbours are listed, so longer bonds may be left out. HSE06 often makes so wide a gap too narrow, by a few tenths of an eV or, in the widest, by over 2 eV, so levels may lie further from one edge or both than is given, and one just inside the true gap may be missed. The edges' error also passes into the formation energies of charged states, and of those with a shallow or localised carrier."]}, "run_times": {"this_property": ["Our DFT code, r²SCAN single point, 5 runs: from 7 s (16 atoms, 45 k-points) to 29 s (64 atoms, 1 k-point, spin-polarised) on 4 vCPUs, summing to 93 s.", "Our DFT code, HSE06 single point with band energies (16 atoms, 32 k-points, bands at 4 k-points): 44 s on 16 vCPUs (AMD EPYC).", "Our DFT code, r²SCAN single point with band energies, 2 runs (16 atoms, 90 k-points): 12 s (bands at 4 k-points) and 14 s (bands at 14 k-points) on 4 vCPUs.", "Our DFT code, r²SCAN DFPT Γ-point phonons, permittivity and Born charges with their ground state (16 atoms, 45 k-points, further k-points of its own for the field's response): 33 s on 16 vCPUs (AMD EPYC).", "pydefect, finite-size charge corrections, 16 runs: 2 to 4 s each on 4 vCPUs, summing to 44 s.", "Its runs, timed or not, include those on the perfect crystal, and any on an element, but not those behind its hull of competing phases."]}}